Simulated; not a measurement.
{"formula": "C9H12O5", "space_group": "P-1", "property": "spin–orbit splittings at the band edges", "method": {"name": "r²SCAN with spin–orbit coupling", "program": "dft", "known_error": "In our tests on 11 semiconductors with no atom heavier than tellurium, r²SCAN's split-off energies were typically 5% under the measured ones (in Carrier and Wei, arXiv:cond-mat/0403409), while its gaps are usually too narrow, and its spin splittings have had only one test against measurement (Sakano et al., arXiv:1205.3005)."}, "notes": ["The bands, and so the gap, were made self-consistent with spin–orbit coupling, with no atom moved.", "The crystal has an inversion, which with time reversal keeps every level twofold, so no band's spins are split.", "Coordinates of k are in the reciprocal axes of the conventional cell.", "The remaining notes are on the crystal's structure and ground state.", "In a crystal of molecules, the gap in r²SCAN+rVV10 was typically 35 to 45% narrower than by G₀W₀ in our tests."], "structure": {"cell": {"a": 5.568, "b": 7.619, "c": 10.235, "alpha": 101.99, "beta": 96.64, "gamma": 90.94}, "sites": [["C", "2i", -0.0037, 0.1573, 0.1489], ["C", "2i", 0.1654, 0.1399, 0.8219], ["C", "2i", 0.1631, 0.7137, 0.6016], ["C", "2i", 0.1566, 0.4498, 0.1623], ["C", "2i", 0.222, 0.945, 0.8265], ["C", "2i", 0.2645, 0.0457, 0.6233], ["C", "2i", 0.305, 0.8761, 0.6842], ["C", "2i", 0.4, 0.2514, 0.8291], ["C", "2i", 0.4716, 0.1833, 0.6855], ["H", "2i", 0.0352, 0.1962, 0.8888], ["H", "2i", 0.1028, 0.5821, 0.2097], ["H", "2i", 0.2, 0.4707, 0.5067], ["H", "2i", 0.2047, 0.449, 0.0619], ["H", "2i", 0.2234, 0.0199, 0.5144], ["H", "2i", 0.3095, 0.4085, 0.2238], ["H", "2i", 0.3698, 0.9335, 0.9037], ["H", "2i", 0.3632, 0.3942, 0.8468], ["H", "2i", 0.3518, 0.876, 0.3138], ["H", "2i", 0.4708, 0.2909, 0.6299], ["H", "2i", 0.4955, 0.8454, 0.6935], ["H", "2i", 0.463, 0.7711, 0.0913], ["O", "2i", 0.0511, 0.6691, 0.8456], ["O", "2i", 0.0609, 0.1236, 0.6844], ["O", "2i", 0.0587, 0.2918, 0.4256], ["O", "2i", 0.1895, 0.0952, 0.1264], ["O", "2i", 0.2999, 0.5797, 0.5608]], "relaxed_in": "r²SCAN+rVV10", "starting_structure": "a measured one from the Crystallography Open Database"}, "values": {"r²SCAN_gap_without_the_coupling_eV": 4.88, "r²SCAN_gap_with_the_coupling_eV": 4.88, "valence_top_at": "zone-boundary point k = (0, 0.5, −0.5)", "conduction_bottom_at": "zone-boundary point k = (0.5, 0, 0)", "valence_spin_splitting_meV": 0, "valence_spin_splitting_coefficient_α_eV_Å": 0, "conduction_spin_splitting_meV": 0, "conduction_spin_splitting_coefficient_α_eV_Å": 0}, "ground_state": {"method": "r²SCAN+rVV10", "program": "dft", "energy_above_hull_meV_per_atom": 192, "magnetic_order": "none"}, "notes_on_the_results": {"notes": ["Without the coupling, neither edge is a threefold level that lies clear of the other bands, so no split-off energy is given.", "The remaining notes are on the crystal's structure and ground state.", "Its volume ends 8% smaller than in the measured structure from which it began. The calculation leaves out thermal and zero-point expansion."]}, "run_times": {"this_property": ["r²SCAN single point, 2 runs (52 atoms): 7 s (24 k-points) and 14 s (96 k-points) on 16 vCPUs (AMD EPYC).", "r²SCAN single point with band energies, 3 runs (52 atoms, 24 k-points): from 11 s (bands at 45 k-points) to 24 s (bands at 109 k-points) on 16 vCPUs (AMD EPYC), summing to 54 s.", "r²SCAN+SOC single point with band energies (52 atoms, 24 k-points, with a search for the band edges over many further k-points): 27 s on 16 vCPUs (AMD EPYC).", "Together these used 27 vCPU-minutes."]}}